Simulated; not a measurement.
{"formula": "K2C3O5N4", "space_group": "P2_1/c", "property": "band gap", "method": {"name": "HSE06, without phonons or spin–orbit coupling, but for the values that name the coupling", "program": "dft", "known_error": "In our tests on 150 semiconductors to which it gave 1 to 4 eV, HSE06 missed the measured gap by 0.3 eV on average, and was up to about 1 eV too narrow in ionic ones."}, "notes": ["HSE06's band edges were sought on its k-mesh, at points where the ground state's bands lie at or near their edges, and where its own levels pointed to a narrower gap. So a place that symmetry doesn't fix is usually taken from those bands, and is only rough.", "Coordinates of k are in the reciprocal axes of the conventional cell."], "values": {"band_gap_eV": 2.66, "gap_type": "direct", "valence_top_at": "near k = (0.49, 0, −0.42)", "conduction_bottom_at": "near k = (0.49, 0, −0.42)", "least_direct_gap_eV": 2.66, "band_gap_with_spin_orbit_eV": 2.66}, "structure": {"cell": {"a": 4.278, "b": 26.117, "c": 6.99, "beta": 107.77}, "sites": [["K", "4e", 0.1266, 0.2058, 0.0202], ["K", "4e", 0.1641, 0.5312, 0.7622], ["C", "4e", 0.0969, 0.1011, 0.4367], ["C", "4e", 0.1955, 0.1519, 0.5133], ["C", "4e", 0.2085, 0.6144, 0.2134], ["O", "4e", 0.2304, 0.0586, 0.489], ["O", "4e", 0.3053, 0.0987, 0.0456], ["O", "4e", 0.3169, 0.6334, 0.7544], ["O", "4e", 0.364, 0.535, 0.3339], ["O", "4e", 0.4891, 0.2108, 0.7363], ["N", "4e", 0.0244, 0.6884, 0.0836], ["N", "4e", 0.2657, 0.6659, 0.2206], ["N", "4e", 0.4307, 0.5819, 0.3392], ["N", "4e", 0.4651, 0.1656, 0.6695]], "relaxed_in": "r²SCAN", "starting_structure": "a measured one from the Crystallography Open Database"}, "ground_state": {"method": "r²SCAN", "program": "dft", "energy_above_hull_meV_per_atom": 609, "band_gap_eV": 1.97, "magnetic_order": "none"}, "notes_on_the_results": {"notes": ["Spin–orbit coupling doesn't change the gap in r²SCAN on this structure, and so is taken not to change HSE06's."]}, "run_times": {"this_property": ["HSE06 single point with band energies (56 atoms, 15 k-points, bands at 10 k-points): 39 s on 32 vCPUs (AMD EPYC).", "r²SCAN+SOC single point with band energies (56 atoms, 21 k-points, with a search for the band edges over many further k-points): 56 s on 16 vCPUs (AMD EPYC).", "Together these used 36 vCPU-minutes.", "Of these, the runs added for a study of the band edges with spin–orbit coupling (methods run: r²SCAN+SOC) used 15 vCPU-minutes.", "A calculation may also rest on runs that weren't added for it."]}}